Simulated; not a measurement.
{"formula": "Rb3MoF8", "space_group": "Cmc2_1", "property": "magnetic ground state among collinear orders", "method": {"name": "r²SCAN+U (U = 2.7 eV on Mo)", "program": "dft", "known_error": "On oxides and halides with a U in our tests, it told rightly whether a magnet has a net moment or is an antiferromagnet in 158 of 184, missed measured ordered moments by 0.3 μB on average, and gave an order to 10 of 11 that really have none. Its competing phases and elements may have used any of our builds. Put on one zero, their energies agreed within 0.13 meV per atom in nine of ten, but about one magnetic run in fifty ended in another state."}, "notes": ["The moments are spins alone, and a site's is that within a sphere whose radius is about 0.4 of its atom's shortest bond. That holds only a third to three quarters of a 4d or 5d ion's spin.", "This is the lowest state found from eight collinear starts.", "The gap in r²SCAN+U may be too narrow, but a U on Mo or W can also open a gap in a crystal that is really a metal.", "A U can give moments to a compound with one d electron that really has none, as it does the metal SrVO₃, and VO₂, whose ions really pair.", "With a U, an order of the d orbitals can distort a crystal far more than it really does."], "caution": "Some of these results are doubtful; see the notes after them.", "values": {"magnetic_order": "ferromagnetic", "kind_of_order_is_decided_in_this_method": false, "net_moment_μB_per_formula_unit": 1.0, "magnetisation_T": 0.056, "site_moments_μB": {"Mo": 0.57}}, "structure": {"cell": {"a": 8.614, "b": 14.666, "c": 6.538}, "sites": [["Rb", "4a", 0, 0.1581, 0], ["Rb", "8b", 0.2318, 0.0782, 0.4963], ["Mo", "4a", 0, 0.3369, 0.5036], ["F", "4a", 0, 0.0004, 0.7426], ["F", "4a", 0, 0.2075, 0.4267], ["F", "4a", 0, 0.3401, 0.2072], ["F", "4a", 0, 0.4411, 0.6866], ["F", "8b", 0.144, 0.2838, 0.6995], ["F", "8b", 0.1952, 0.3942, 0.4234]], "relaxed_in": "r²SCAN+U (U = 2.7 eV on Mo)", "starting_structure": "a guess, made by putting other elements into another crystal's structure, and relaxing or resizing it with learned potentials"}, "ground_state": {"method": "r²SCAN+U", "program": "dft", "energy_above_hull_meV_per_atom": 0}, "notes_on_the_results": {"notes": ["The lowest orders that were compared lie within 1 meV per magnetic atom of each other, so in this method the crystal would order only below about 10 K, if at all, unless other pairs of spins couple more strongly.", "The crystal's relaxation began in space group P6_3mc with 24 atoms in the primitive cell, and didn't keep that symmetry.", "The magnetic order is undecided, since the lowest states are too close to rank with confidence. One of them has opposed spins and no net moment, and the values are for another.", "The electrons with a U may settle in several states, and this is the lowest that a search found in this cell. The orbitals with a U have less symmetry than the starting structure, and the atoms were free to follow. A run that starts from free atoms' orbitals, with high parallel spins, ends instead in a metal. That lies 33 meV per atom above the lowest state that a search of the orbitals finds, with both on a starting guess that a learned potential had relaxed and DFT hadn't."]}}